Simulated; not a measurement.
{"film": "RhAl", "face": "RhAl(110)", "precursor": "[RhCl(CO)2]2", "co_reactants": ["AlH3(N(CH3)3)"], "about": "A calculated cycle of thermal atomic layer deposition (ALD), in growth on one face of the film itself, so it says nothing of nucleation on another material. Its values are calculated, and use a measurement only where they say so. The precursor and the process may never have been tried, and volatility wasn't calculated. * marks an adsorbed species, (g) a gas and (s) a solid. Formulas show which atoms are joined, and no multiple bonds.", "caveat": "In rev-vdW-DF2's tests of this slab with Cl, CO and an adatom, a finer k-mesh than the energies' moved an energy of adsorption by up to 0.04 eV (2.3%), a wider cell (where the site was the same) by 0.009 eV (0.5%), and more held layers by 0.06 eV (3.7%), where the percentages are of those energies' mean size.", "series": ["Thermal ALD on RhAl(110) with AlH3(N(CH3)3), in which the metal's precursor changes", "Thermal ALD on RhAl(110) from [RhCl(CO)2]2, in which the co-reactant changes", "Thermal ALD from [RhCl(CO)2]2 and AlH3(N(CH3)3), in which the film or its face changes"], "conditions": "[RhCl(CO)2]2 at 10 Pa for 2 s, then AlH3(N(CH3)3) at 100 Pa for 10 s, each followed by 5 s in vacuum. Single RhCl(CO)2 units are in equilibrium with larger molecules, which are taken to land as such units with no barrier.", "method": {"slab": "The slab was cut from the crystal at rev-vdW-DF2's lattice (a = 2.990 Å), and is 6.4 Å thick, with its lowest 50% of atoms held and Al and Rh outermost. In rev-vdW-DF2 it had the lowest surface energy of 8 endings of 5 low-index faces that aren't polar, each in its smallest cell, at chemical potentials midway between those of the film's equilibria with its two neighbouring solids.", "dft": "Plane-wave PAW DFT in our DFT code. Each adsorbed fragment and each step was calculated alone on a slab about 11 to 14 Å wide. Learned potentials proposed poses and paths, and rev-vdW-DF2 gave the structures and the adsorbates' harmonic vibrations. r²SCAN+rVV10, optB88-vdW and RPBE are single points on those. optB88-vdW is close kin to rev-vdW-DF2, so their agreement shows little. RPBE has no dispersion, and can leave a molecule unbound on those structures, which acts as a false barrier to its landing, so its kinetics means little for bulky precursors.", "network": "The steps were listed by rule: the loss of each ligand, the scissions of small fragments, chosen transfers of H and of ligands, and the ways to volatile products. A step outside that list may be faster. A metal complex or silane that any of our cycles doses is taken only in the pose in which it lands, even where a step makes it on the face. Some have a form that is lower by 0.2 to about 2 eV, so such a step can be far too slow. A larger ligand breaks down only by the one or two routes that a rough search with the learned potential PET-MAD found easiest, and takes H in one order. That choice matters: for one Ru precursor, adding other cycles' carbon fragments cut the growth 7 to 600 times, and the precursor's own deposition thousands of times. The co-reactant by itself runs on all this cycle's steps, which depend on the precursor's ligands, so its own deposit, and whether growth counts as self-limited, can differ greatly between cycles on one face.", "rates": "Harmonic transition-state theory, on the adsorbates' own modes less a saddle's lowest, with those under 50 cm⁻¹ raised to that, and ideal gases with their full entropy. There's no tunnelling, and equivalent paths count once. Diffusion and a molecule's landing in its adsorbed state are assumed to have no barrier. An atom joins or leaves a solid, with no barrier, as a bare adatom. On a flat face a lone one usually lies well above the solid, so the last ligand may leave more easily at a real step or island. A metal atom can also do so with one of the face's O, as at a kink, and in a further run with one halogen. Either can give etching, which may or may not be real. Where DFT's layers of a compound film's own elements, or of Al or Zn, gather into islands, atoms also pass straight between those and the solids, which can speed etching as well as growth, though a step's values are a lone adatom's. Other atoms first have to leave theirs.", "simulation": "Our own mean-field rate equations, with 15 sites a nm² and nothing fitted to measurements, ran from the clean face for up to 100 cycles. Residues can go on building up for thousands, so even a growth that isn't marked as still changing may later fall, or stop. By-products never return, one with a metal, Si or B but no C or H leaves no faster than its vapour pressure in that functional allows (where it isn't also a reactant, and the calculated solids and 100 Pa of O2 can make it up; RPBE's is often many powers of ten above the others', and can give false etching), and the face keeps its structure. In a cycle, residues stay on top and block the face, and a solid that their chemical potentials favour is only noted. The precursor was also run by itself, on the steps that all its cycles on this face share, and once more with its metal's carbides, nitrides, oxides and phosphides free to grow and one atomic layer of the film within reach. Any carbon of its own can also become graphite, with no barrier, in a third such run, and in no other. In those three its own O, and its N except on a nitride, are crowded as its other fragments are. No other solid has a surface of its own, so the model can miss the growth of an oxide that ends a real window. The cycles ended sooner only where they repeated exactly, or were very slow to integrate. Any others are marked as still changing if their deposit varied by over 5% plus 0.005 atoms a nm² in the last 30, unless they swing. A swing's mean can depend on the time steps. The metal and each calculated compound of the film's two elements can grow, with no barrier to nucleation or to mixing, though a bare metal atom reaches a compound only through its pure solid, and one atomic layer of the earlier film can react in each cycle, or in the whole of a reactant's run by itself. Many windows rest on that depth. Bare foreign adatoms that are under 1e-20 a site name no solid, unless the face also holds islands of them, or bare carbon chains. A gas whose solids weren't calculated is assumed to have another halide's vapour pressure: RhCl3 takes RhI3's. In rev-vdW-DF2 at 300 °C, 37 pairs of one metal's like chlorides, bromides and iodides, of which at least one was under 100 Pa, differed by a mean 0.8 powers of ten (6% of the free energy of vaporisation), and Mo's and Rh's fluorides by up to 4.", "crowding": "A fragment's binding weakens as in DFT's layers of it, or of one with the same two or more atoms other than H, and steeply beyond the densest, which a small cell can make too sharp for a large ligand. Any other, and NH3, is raised by the layer's spreading pressure times its van der Waals footprint, and if it's volatile by at most its binding. Any attraction in DFT's layers is left out, unless single atoms gather into islands. A gas with a calculated vapour pressure counts as volatile above 1e-4 Pa, a sharp switch that can itself start or stop the growth. Only this cycle's own layers lend their curves, so another cycle on this face may crowd the same fragment differently. A molecule that may lie on top of the layer takes almost no room, so one that evaporates slowly can pile up past a layer. A metal complex's saddle is raised as its reactants are, and any other by the mean of its two sides. There are no hydrogen bonds between unlike species, so NH3 and H2O are hindered too much. In 5678 of our rev-vdW-DF2 calculations of a fragment or a saddle in a layer of another, made after this rule was chosen, the mean rise was 0.52 eV, and 0.80 eV by this rule, whose mean error was 0.50 eV (77% of the rises' mean size). 40% of those layers were of O, CO, Cl or F, and 75% on pure metals. A full layer can jam, since a step's products need their whole size in it, which can give a false lack of growth. Growth can be very sensitive to those sizes: making one residue 7% smaller cut one cycle's a hundredfold, and giving fragments that differ only in H their own sizes, in place of one, moved some onsets by over 200 K, in several functionals alike. The model also assumes that H crowds only H, that bare metal atoms crowd only each other, that a co-reactant's own O, N, halogen, Si, B, Al or Zn species crowd only each other (but for O beside a halide or oxide precursor), and that all the rest crowd each other. In DFT's layers those groups do crowd each other. The assumption stands in for a real layer's defects and for reactions on top of it, so the groups' amounts can add up to more than a real face holds. One further run has a single group. Where a layer was calculated in two cells, and its lone fragment binds more strongly in the wider one than in the narrower, that gain is left out, as is any smaller repulsion. Once off its Al, the alane's amine is crowded with the precursor's residues, on its own layer's curve, but is raised by at most its binding."}, "checks_against_measurements": ["This model missed our pass mark against published processes (70% of each outcome right, and temperatures within 50 K, better than guessing their median and 75% in order). So did an earlier version, whose cases guided its changes. It ran at its own doses, on flat faces, and is fitted to no case, but wasn't built blind to any. Growth counted, self-limited or not, at any temperature that the paper tried, unless one foreign solid stayed favoured. The figures are rev-vdW-DF2's. Its new cases are too few for a pass. Of 6 processes that grew the metal, it grew it in 3, but all of those are just old cases with one more dose. In 6 that grew an oxide or a nitride, it grew no metal, but nothing else either. For 7 precursors, its temperatures of decomposition were a mean 219 K from the published ones (42% of the absolute temperature; +162 K with its sign), or 120 K (23%; +40 K) if their carbon can become graphite, against 85 K for guessing their median. Many of the published ones are only upper bounds, and one is disputed. On the old cases, which are no test of the changes, it grew the metal in 19 of the 24 that did (RPBE in 4, and rev-vdW-DF2 in 2 if every adsorbate crowds every other), and wrongly in 3 of the 11 that didn't. It was off by 78 K (16%; +58 K) in 18 lowest reported temperatures of growth, against 47 K for guessing, and by 267 K (50%; +255 K) in 8 of decomposition, or 126 K (24%; +37 K) with graphite, against 86 K. Temperatures outside 50 to 650 °C count as those ends, and without graphite 9 of the 15 precursors didn't decompose below 650 °C. Most of the processes that grew the metal burn the ligands of Ru, Rh or Ir, and none confirms the model's growth from a chloride, or of a silicide or an aluminide.", "Against the tabulated enthalpies of 26 whole reactions of 12 precursors (halides, carbonyls and RuO₄), for each molecule of precursor, the mean absolute error was 1.57 eV (47% of the mean size) in rev-vdW-DF2, 1.59 (47%) in r²SCAN+rVV10, 1.94 (57%) in optB88-vdW and 1.76 (52%) in RPBE. Every one was too far uphill in every method, so the methods' spread doesn't show this error. VASP repeated three of them in all but RPBE, and was a further 0.05 to 0.36 eV uphill (2% to 13% of the error). In rev-vdW-DF2, 93 differences between them of over 0.3 eV (5.1 on average) were 15% off, and 95% had the right sign. So rev-vdW-DF2 missed our pass mark (0.5 eV and 15%). For 3 that burn two precursors' ligands, the mean absolute error was 5.53 eV (8.9% of the mean size) in rev-vdW-DF2, 4.46 (7.1%) in r²SCAN+rVV10, 5.67 (9.1%) in optB88-vdW and 4.88 (7.8%) in RPBE. So rev-vdW-DF2 missed our pass mark (the same).", "Against 15 barriers of small molecules on Ru, Rh, Ir and NiAl, derived from measurements (three are those of functionals that match molecular beams, one of them RPBE), the mean absolute error was 0.41 eV (46% of the mean size) in rev-vdW-DF2, 0.50 (55%) in r²SCAN+rVV10, 0.35 (39%) in optB88-vdW and 0.16 (18%) in RPBE. On average rev-vdW-DF2 put the 7 from the gas 0.56 eV (77%) too low, the 5 splittings on the surface 0.29 eV (31%) too low and the 3 recombinations 0.28 eV (22%) too high. In rev-vdW-DF2, 29 differences between them of over 0.2 eV (0.87 on average) were 58% off, and 86% had the right sign. So rev-vdW-DF2 missed our pass mark (0.2 eV and 25%, with differences under 50% off and 85% right in sign). RPBE met it. Trends between faces are barely tested. No measured case had a halogen, a precursor or a large ligand, or was on Mo or a silicide.", "Against 9 binding energies of H, O and small molecules on Ru, Rh and Ir, derived from measurements, the mean absolute error was 0.33 eV (29% of the mean size) in rev-vdW-DF2, 0.49 (43%) in r²SCAN+rVV10, 0.33 (29%) in optB88-vdW and 0.29 (25%) in RPBE. In rev-vdW-DF2, all of them were too strong. RPBE's error is mostly that of NH₃ and two alkanes, which it binds too weakly or not at all. In rev-vdW-DF2, 7 differences between them of over 0.2 eV (0.61 on average) were 25% off, and 100% had the right sign. So rev-vdW-DF2 missed our pass mark (0.2 eV and 25%, with differences under 50% off and 85% right in sign). Trends between faces are barely tested. No measured case had a halogen, a precursor or a large ligand, or was on Mo or a compound."], "this_network": {"fragments": 90, "steps": {"with a saddle": 142, "with no saddle on their lowest proposed path": 3, "with an estimated top": 3, "dropped, since a fragment of theirs falls apart by itself": 1}, "layers": 21}, "how_steps_are_given": "Each functional's list is the reaction energy and the barrier (electronic, in eV), and log10 of the rate constant per second at 200, 300 and 400 °C. All are for the bare face, and count from reactants that lie apart, so crowding changes them. A rate is the constant times each reactant's coverage, and a landing's is for one site at its dose's pressure. The bonds and the prefactor are rev-vdW-DF2's, and the prefactor goes with the electronic barrier at 300 °C. The lists of fastest steps rank only scissions, chosen transfers and desorption, and not additions or most other reverse steps, which may be faster.", "cycle": {"simulation": "rev-vdW-DF2's at 50 °C", "outcome": "growth, with solid AlCl3 favoured; the co-reactant by itself, from the clean face, goes on depositing its own metal", "its mean cycle's balance for each Rh atom, to two figures, without traces but with side reactions, which an endless supply of gas can make huge": "1.3 AlH3(N(CH3)3)(g) + 0.5 [RhCl(CO)2]2(g) → 0.99 RhAl(s) + 0.31 AlCl3(g) + 1.3 N(CH3)3(g) + 2 CO(g) + 2 H2(g)", "route": "One closed route along that cycle's net flows, for one unit of RhAl. Others run beside it, so its net reaction needn't be the balance.", "net": {"reaction": "4/3 AlH3(N(CH3)3)(g) + 1/2 [RhCl(CO)2]2(g) → RhAl(s) + 1/3 AlCl3(g) + 4/3 N(CH3)3(g) + 2 CO(g) + 2 H2(g)", "electronic energy, and free energy at 200, 300 and 400 °C with each gas at 1 bar, in eV": {"rev-vdW-DF2": [-1.45, -3.98, -4.46, -4.94], "r²SCAN+rVV10": [-1.5, -4.02, -4.5, -4.98], "optB88-vdW": [-1.25, -3.78, -4.26, -4.74], "RPBE": [-1.66, -4.19, -4.67, -5.15]}, "agreement": "The functionals agree on the sign at 300 °C, where they differ by up to 0.41 eV, or 9% of its mean size.", "by_other_methods": {"about": "Enthalpy at 298 K, partly from measurement. The gases and the solid's free atoms are in each method, in Gaussians, with rev-vdW-DF2's vibrations. The atoms condense by their elements' measured enthalpies of sublimation (CRC Handbook, 2000), and a compound forms from its elements in rev-vdW-DF2. It has no spin–orbit coupling, whose lowering of a heavy atom would put deposition further downhill. No rate or simulation uses it. Against the tabulated enthalpies of 12 reductions of gaseous halides and oxides by H₂, the mean absolute error was 0.46 eV (20% of the mean size) in ωB97M-V, 0.55 (23%) in ωB97M(2) and 0.35 (15%) in CCSD(T). So ωB97M-V missed our pass mark (0.5 eV and 15%). On the 26 reactions by which the slabs' methods were checked, the mean absolute error was 0.72 eV (21% of the mean size) in ωB97M-V, 0.85 (25%) in ωB97M(2) and 0.32 (9.4%) in CCSD(T). On the 3 that burn ligands, the mean absolute error was 1.68 eV (2.7% of the mean size) in ωB97M-V, 1.68 (2.7%) in ωB97M(2) and 0.32 (2.1%) in CCSD(T) (on the 1 that gave a value). No scored case had Rh or Ir.", "enthalpy_at_25_°C_eV": {"ωB97M-V": -2.39, "ωB97M(2)": -1.79}}}, "doses": [{"dose": "[RhCl(CO)2]2", "sum": "1/2 [RhCl(CO)2]2(g) + Rh(CO)2* + Cl* → 2 RhCl(CO)* + 2 CO(g)", "steps": [{"step": "[RhCl(CO)2]2(g) → 2 RhCl(CO)2*", "times": "1/2", "rev-vdW-DF2": [-4.29, 0.0, 3.6, 3.6, 3.5], "r²SCAN+rVV10": [-4.77, 0.0, 3.6, 3.6, 3.5], "optB88-vdW": [-4.15, 0.0, 3.6, 3.6, 3.5], "RPBE": [-1.92, 0.0, 3.6, 3.5, 2.6]}, {"step": "Rh(CO)2* + Cl* → RhCl(CO)2*, with no saddle by assumption", "note": "Many starts of RhCl(CO)2* fell apart as they relaxed on the learned potential PET-MAD, so the simulation lets it split and rejoin with no saddle, beside any path that has one. DFT didn't test that.", "reaction_energy_eV": {"rev-vdW-DF2": 0.73, "r²SCAN+rVV10": 0.78, "optB88-vdW": 0.73, "RPBE": 0.74}}, {"step": "RhCl(CO)2* → RhCl(CO)* + CO*", "times": "2", "rev-vdW-DF2": [-0.68, 0.19, 11.0, 11.3, 11.6], "r²SCAN+rVV10": [-0.71, 0.21, 10.8, 11.2, 11.4], "optB88-vdW": [-0.7, 0.18, 11.1, 11.5, 11.7], "RPBE": [-0.82, 0.19, 11.0, 11.3, 11.6], "bonds_at_the_saddle": "Rh–C 2.32 Å", "log10_prefactor": 13.0}, {"step": "CO* → CO(g)", "times": "2", "rev-vdW-DF2": [1.88, 1.88, -3.6, -0.3, 2.0], "r²SCAN+rVV10": [2.06, 2.06, -5.5, -1.9, 0.7], "optB88-vdW": [1.81, 1.81, -2.9, 0.3, 2.5], "RPBE": [1.52, 1.52, 0.2, 2.9, 4.7], "log10_prefactor": 16.3}]}, {"dose": "AlH3(N(CH3)3)", "sum": "4/3 AlH3(N(CH3)3)(g) + 2 RhCl(CO)* → RhAl(s) + 1/3 AlCl3(g) + Rh(CO)2* + 4/3 N(CH3)3(g) + 2 H2(g) + Cl*", "steps": [{"step": "AlH3(N(CH3)3)(g) → AlH3(N(CH3)3)*", "times": "4/3", "rev-vdW-DF2": [-3.18, 0.0, 4.9, 4.9, 4.9], "r²SCAN+rVV10": [-3.62, 0.0, 4.9, 4.9, 4.9], "optB88-vdW": [-3.03, 0.0, 4.9, 4.9, 4.9], "RPBE": [-2.24, 0.0, 4.9, 4.9, 4.9]}, {"step": "AlH3(N(CH3)3)* → AlH2(N(CH3)3)* + H*", "times": "4/3", "rev-vdW-DF2": [-0.02, 0.06, 12.9, 13.0, 13.0], "r²SCAN+rVV10": [-0.01, 0.07, 12.9, 12.9, 13.0], "optB88-vdW": [0.0, 0.08, 12.7, 12.8, 12.9], "RPBE": [-0.02, 0.07, 12.9, 13.0, 13.0], "bonds_at_the_saddle": "Al–H 2.53 Å", "log10_prefactor": 13.5}, {"step": "AlH2(N(CH3)3)* → AlH(N(CH3)3)* + H*", "times": "4/3", "rev-vdW-DF2": [-0.12, 0.07, 12.7, 12.8, 12.9], "r²SCAN+rVV10": [-0.23, 0.08, 12.6, 12.7, 12.8], "optB88-vdW": [0.01, 0.09, 12.5, 12.6, 12.7], "RPBE": [-0.09, 0.07, 12.7, 12.8, 12.9], "bonds_at_the_saddle": "Al–H 2.63 Å", "log10_prefactor": 13.4}, {"step": "AlH(N(CH3)3)* → Al(N(CH3)3)* + H*", "times": "4/3", "rev-vdW-DF2": [-0.22, 0.03, 13.0, 13.1, 13.1], "r²SCAN+rVV10": [-0.21, 0.04, 13.0, 13.1, 13.1], "optB88-vdW": [-0.2, 0.05, 13.0, 13.1, 13.1], "RPBE": [-0.23, 0.03, 13.0, 13.1, 13.1], "bonds_at_the_saddle": "Al–H 2.42 Å", "log10_prefactor": 13.4}, {"step": "Al(N(CH3)3)* → Al* + N(CH3)3*", "times": "4/3", "rev-vdW-DF2": [0.44, 1.06, 2.7, 4.6, 5.9], "r²SCAN+rVV10": [0.62, 1.3, 0.2, 2.5, 4.1], "optB88-vdW": [0.38, 1.01, 3.3, 5.1, 6.3], "RPBE": [0.79, 1.06, 2.7, 4.6, 5.9], "bonds_at_the_saddle": "Al–N 3.48 Å", "log10_prefactor": 13.9}, {"step": "N(CH3)3* → N(CH3)3(g)", "times": "4/3", "rev-vdW-DF2": [1.03, 1.03, 6.7, 8.4, 9.5], "r²SCAN+rVV10": [1.13, 1.13, 5.6, 7.5, 8.8], "optB88-vdW": [1.12, 1.12, 5.7, 7.6, 8.8], "RPBE": [0.12, 0.12, 13.0, 13.1, 13.1], "log10_prefactor": 17.4}, {"step": "RhCl(CO)* → Rh(CO)* + Cl*", "rev-vdW-DF2": [0.32, 0.57, 6.7, 7.7, 8.5], "r²SCAN+rVV10": [0.27, 0.63, 6.1, 7.2, 8.1], "optB88-vdW": [0.29, 0.57, 6.7, 7.8, 8.5], "RPBE": [0.24, 0.58, 6.6, 7.7, 8.4], "bonds_at_the_saddle": "Rh–Cl 2.99 Å", "log10_prefactor": 12.8}, {"step": "RhCl(CO)* → RhCl* + CO*", "rev-vdW-DF2": [0.57, 0.88, 3.8, 5.4, 6.5], "r²SCAN+rVV10": [0.54, 0.84, 4.2, 5.7, 6.8], "optB88-vdW": [0.56, 0.89, 3.6, 5.3, 6.4], "RPBE": [0.47, 0.93, 3.2, 4.9, 6.2], "bonds_at_the_saddle": "Rh–C 2.59 Å", "log10_prefactor": 13.1}, {"step": "Rh(CO)* + CO* → Rh(CO)2*", "rev-vdW-DF2": [-0.37, 0.29, 9.6, 10.1, 10.5], "r²SCAN+rVV10": [-0.34, 0.27, 9.8, 10.3, 10.6], "optB88-vdW": [-0.32, 0.32, 9.3, 9.8, 10.2], "RPBE": [-0.16, 0.46, 7.8, 8.6, 9.2], "bonds_at_the_saddle": "Rh–C 2.63 Å", "log10_prefactor": 12.6}, {"step": "RhCl* → Rh* + Cl*", "rev-vdW-DF2": [-0.08, 0.11, 11.4, 11.6, 11.8], "r²SCAN+rVV10": [-0.1, 0.11, 11.5, 11.7, 11.8], "optB88-vdW": [-0.09, 0.1, 11.5, 11.7, 11.8], "RPBE": [-0.07, 0.12, 11.4, 11.6, 11.7], "bonds_at_the_saddle": "Rh–Cl 2.81 Å", "log10_prefactor": 12.6}, {"step": "Al* + Cl* → AlCl*", "times": "1/3", "rev-vdW-DF2": [-0.78, 0.17, 11.1, 11.4, 11.6], "r²SCAN+rVV10": [-0.82, 0.23, 10.4, 10.8, 11.1], "optB88-vdW": [-0.82, 0.14, 11.3, 11.6, 11.8], "RPBE": [-1.17, 0.11, 11.7, 11.9, 12.0], "bonds_at_the_saddle": "Al–Cl 2.81 Å", "log10_prefactor": 12.9}, {"step": "AlCl* + Cl* → AlCl2*", "times": "1/3", "rev-vdW-DF2": [0.09, 0.22, 10.5, 10.9, 11.2], "r²SCAN+rVV10": [0.19, 0.27, 9.9, 10.4, 10.8], "optB88-vdW": [0.02, 0.18, 10.9, 11.2, 11.4], "RPBE": [-0.03, 0.18, 10.9, 11.2, 11.5], "bonds_at_the_saddle": "Al–Cl 2.70 Å", "log10_prefactor": 12.8}, {"step": "AlCl2* + Cl* → AlCl3*", "times": "1/3", "rev-vdW-DF2": [0.16, 0.16, 10.8, 11.1, 11.3], "r²SCAN+rVV10": [0.18, 0.18, 10.7, 11.2, 11.5], "optB88-vdW": [0.12, 0.14, 10.9, 11.1, 11.3], "RPBE": [0.13, 0.19, 10.4, 10.7, 11.0], "bonds_at_the_saddle": "Al–Cl 2.92 Å", "log10_prefactor": 12.5}, {"step": "AlCl3* → AlCl3(g)", "times": "1/3", "rev-vdW-DF2": [1.94, 1.94, -3.5, -0.1, 2.3], "r²SCAN+rVV10": [2.15, 2.15, -5.7, -1.9, 0.7], "optB88-vdW": [1.94, 1.94, -3.5, -0.1, 2.2], "RPBE": [0.94, 0.94, 7.1, 8.6, 9.7], "log10_prefactor": 16.9}, {"step": "2 H* → H2*", "times": "2", "rev-vdW-DF2": [0.47, 0.48, 7.8, 8.9, 9.7], "r²SCAN+rVV10": [0.49, 0.49, 7.6, 8.8, 9.6], "optB88-vdW": [0.45, 0.48, 8.0, 9.1, 9.9], "RPBE": [0.43, 0.45, 8.3, 9.3, 10.0], "bonds_at_the_saddle": "H–H 1.18 Å", "log10_prefactor": 13.2}, {"step": "H2* → H2(g)", "times": "2", "rev-vdW-DF2": [0.52, 0.52, 9.4, 10.3, 10.9], "r²SCAN+rVV10": [0.71, 0.71, 7.3, 8.5, 9.4], "optB88-vdW": [0.41, 0.41, 10.5, 11.2, 11.6], "RPBE": [0.3, 0.3, 11.7, 12.1, 12.5], "log10_prefactor": 14.8}, {"step": "Rh* → Rh(s)", "reaction_energy_eV": {"rev-vdW-DF2": -1.04, "r²SCAN+rVV10": -1.07, "optB88-vdW": -0.93, "RPBE": -0.76}}, {"step": "Rh(s) + Al* → RhAl(s)", "reaction_energy_eV": {"rev-vdW-DF2": -1.54, "r²SCAN+rVV10": -1.76, "optB88-vdW": -1.51, "RPBE": -1.76}}]}]}, "competing_reactions": {"fastest_steps_of_each_reactant_and_ligand": {"RhCl(CO)2*": [{"step": "RhCl(CO)2* → Rh(CO)2* + Cl*, with no saddle by assumption", "note": "Many starts of RhCl(CO)2* fell apart as they relaxed on the learned potential PET-MAD, so the simulation lets it split and rejoin with no saddle, beside any path that has one. DFT didn't test that.", "reaction_energy_eV": {"rev-vdW-DF2": -0.73, "r²SCAN+rVV10": -0.78, "optB88-vdW": -0.73, "RPBE": -0.74}}, {"step": "RhCl(CO)2* → Rh(CO)2* + Cl*", "note": "Its lowest proposed path had no saddle. Any further barrier is the height of a pose on that path over the lowest one.", "rev-vdW-DF2": [-0.73, 0.14, 12.1, 12.4, 12.7], "r²SCAN+rVV10": [-0.78, 0.1, 12.5, 12.8, 13.0], "optB88-vdW": [-0.73, 0.14, 12.1, 12.4, 12.7], "RPBE": [-0.74, 0.09, 12.5, 12.8, 13.0], "log10_prefactor": 13.6}, {"step": "RhCl(CO)2* → RhCl(CO)* + CO*", "values": "as above"}, {"step": "RhCl(CO)2* → RhCl(CO)2(g)", "rev-vdW-DF2": [3.34, 3.34, -16.7, -10.6, -6.4], "r²SCAN+rVV10": [3.7, 3.7, -20.5, -13.8, -9.1], "optB88-vdW": [3.29, 3.29, -16.1, -10.2, -6.0], "RPBE": [1.86, 1.86, -1.0, 2.3, 4.6], "log10_prefactor": 18.7}], "AlH3(N(CH3)3)*": [{"step": "AlH3(N(CH3)3)* → AlH2(N(CH3)3)* + H*", "values": "as above"}, {"step": "AlH3(N(CH3)3)* → AlH3* + N(CH3)3*", "rev-vdW-DF2": [0.31, 0.9, 5.1, 6.7, 7.8], "r²SCAN+rVV10": [0.36, 0.99, 4.2, 5.9, 7.1], "optB88-vdW": [0.31, 0.89, 5.2, 6.8, 7.9], "RPBE": [0.46, 0.81, 6.0, 7.4, 8.4], "bonds_at_the_saddle": "Al–N 3.93 Å", "log10_prefactor": 14.6}, {"step": "AlH3(N(CH3)3)* → AlH3(N(CH3)3)(g)", "rev-vdW-DF2": [3.18, 3.18, -16.0, -10.3, -6.3], "r²SCAN+rVV10": [3.62, 3.62, -20.8, -14.2, -9.6], "optB88-vdW": [3.03, 3.03, -14.4, -9.0, -5.2], "RPBE": [2.24, 2.24, -6.0, -2.0, 0.8], "log10_prefactor": 17.7}], "CO*": [{"step": "CO* → CO(g)", "values": "as above"}, {"step": "CO* → C* + O*", "rev-vdW-DF2": [1.41, 2.69, -16.0, -11.1, -7.7], "r²SCAN+rVV10": [1.41, 2.88, -17.9, -12.7, -9.0], "optB88-vdW": [1.26, 2.67, -15.8, -10.9, -7.5], "RPBE": [1.98, 3.08, -20.1, -14.5, -10.6], "bonds_at_the_saddle": "C–O 1.78 Å", "log10_prefactor": 12.6}], "N(CH3)3*": [{"step": "N(CH3)3* → N(CH3)3(g)", "values": "as above"}, {"step": "N(CH3)3* → CH3N(CH2)CH3* + H*", "rev-vdW-DF2": [-0.01, 0.79, 5.5, 6.7, 7.6], "r²SCAN+rVV10": [-0.11, 0.76, 5.9, 7.1, 7.9], "optB88-vdW": [0.11, 0.93, 4.0, 5.5, 6.5], "RPBE": [0.23, 0.99, 3.4, 5.0, 6.1], "bonds_at_the_saddle": "C–H 1.53 Å", "log10_prefactor": 13.7}]}, "the_precursor_alone": {"about": "One dose and purge of the precursor on the clean face at 400 °C, in rev-vdW-DF2's simulation.", "gases_given_off_less_taken_up_per_nm2": {"CO(g)": 350, "RhCl(CO)2(g)": -160, "Cl2(g)": 72, "AlCl3(g)": 7.5, "[RhCl(CO)2]2(g)": -5.4}, "left_on_each_nm2": {"Cl*": 7.8, "Rh*": 0.53}, "doubt": "For its gases to leave at 400 °C, the model's crowding has to weaken their binding: Cl2's by at least 2.0 eV. On a real face they may stay, or react in another way.", "one_of_its_routes": "RhCl(CO)2(g) → Rh(s) + 1/2 Cl2(g) + 2 CO(g)", "steps": [{"step": "RhCl(CO)2(g) → RhCl(CO)2*", "rev-vdW-DF2": [-3.34, 0.0, -1.6, 0.5, 2.0], "r²SCAN+rVV10": [-3.7, 0.0, -2.8, -0.5, 1.1], "optB88-vdW": [-3.29, 0.0, -1.8, 0.4, 1.8], "RPBE": [-1.86, 0.0, 1.5, 3.0, 3.6]}, {"step": "RhCl(CO)2* → RhCl(CO)* + CO*", "values": "as above"}, {"step": "RhCl(CO)* → RhCl* + CO*", "values": "as above"}, {"step": "RhCl* → Rh* + Cl*", "values": "as above"}, {"step": "CO* → CO(g)", "times": "2", "values": "as above"}, {"step": "2 Cl* → Cl2(g)", "times": "1/2", "note": "No minimum was found for Cl2*, whose pieces stand for it.", "rev-vdW-DF2": [4.26, 4.26, -29.3, -21.6, -16.1], "r²SCAN+rVV10": [4.77, 4.77, -34.7, -26.0, -19.9], "optB88-vdW": [4.27, 4.27, -29.4, -21.6, -16.2], "RPBE": [3.41, 3.41, -20.3, -14.1, -9.8], "log10_prefactor": 15.9}, {"step": "Rh* → Rh(s)", "values": "as above"}]}, "by_thermodynamics": {"about": "Each reactant's most favourable overall reaction by itself or with the film, whatever its rate, among the calculated solids and this network's gases, by rev-vdW-DF2's free energy at 300 °C.", "[RhCl(CO)2]2": {"reaction": "10/3 RhAl(s) + [RhCl(CO)2]2(g) → 4/3 Al2O3(s) + 2/3 AlCl3(s) + 16/3 Rh(s) + 4 C(s)", "electronic energy, and free energy at 200, 300 and 400 °C with each gas at 1 bar, in eV": {"rev-vdW-DF2": [-11.15, -9.18, -8.78, -8.38], "r²SCAN+rVV10": [-11.87, -9.9, -9.5, -9.11], "optB88-vdW": [-11.95, -9.98, -9.58, -9.19], "RPBE": [-6.23, -4.26, -3.86, -3.46]}, "agreement": "The functionals agree on the sign at 300 °C, where they differ by up to 5.72 eV, or 72% of its mean size."}, "AlH3(N(CH3)3)": {"reaction": "AlH3(N(CH3)3)(g) → AlN(s) + 3 CH4(g)", "electronic energy, and free energy at 200, 300 and 400 °C with each gas at 1 bar, in eV": {"rev-vdW-DF2": [-4.87, -5.97, -6.21, -6.44], "r²SCAN+rVV10": [-5.29, -6.39, -6.63, -6.86], "optB88-vdW": [-4.94, -6.04, -6.27, -6.5], "RPBE": [-4.98, -6.09, -6.32, -6.55]}, "agreement": "The functionals agree on the sign at 300 °C, where they differ by up to 0.42 eV, or 7% of its mean size."}}, "decomposition_in_the_gas": {"method": "Single points in Gaussian bases in our DFT code, on PBE0-D3(BJ) structures, for the single steps that a search with the learned potential OrbMol-v2 found likeliest. Saddles have transition-state theory's rates, and bonds that break without one a ceiling, from rejoining at every collision. The rates are for 10 Pa of the vapour in 100 Pa of N2, and are forward ones alone, so less is lost where the products rejoin. Surfaces, chains and routes of several steps aren't counted, and can be far faster. Against 5 measured rates of silanes' and aluminium alkyls' eliminations at high pressure, the rates were off by a mean factor of 18.1 in ωB97M-V, 19.8 in PBE0-D3(BJ) and 86.0 in r²SCAN-D4. As free-energy barriers, in ωB97M-V, 8 differences between them of over 0.2 eV (0.68 on average) were 29% off, and 100% had the right sign. So ωB97M-V missed our pass mark (tenfold, with differences under 50% off and 85% right in sign). No transition metal's rate was checked, nor the slowing at low pressure. These rates aren't in the simulation.", "[RhCl(CO)2]2": {"fastest_at_400_°C": "Rh2Cl2(CO)4 → Rh2Cl2(CO)3 + CO", "log10 of a ceiling on the calculated channels' forward rate per second at 200, 300 and 400 °C": {"ωB97M-V": [-3.2, 0.6, 3.3], "PBE0-D3(BJ)": [-6.4, -2.0, 1.1], "r²SCAN-D4": [-8.6, -3.8, -0.5], "ωB97M(2)": [-6.1, -1.8, 1.2]}, "notes_on_the_results": {"doubts": ["The splitting of Rh2Cl2(CO)4 isn't counted as decomposition. In ωB97M-V, under 0.1% of the formula units in 10 Pa are single RhCl(CO)2 at 100 °C, and 0.156% at 400 °C. The total lacks their reactions with each other, and the oligomers' own channels, but for a neutral ligand's loss."]}}, "AlH3(N(CH3)3)": {"fastest_at_400_°C": "AlH3(N(CH3)3) → AlH3 + N(CH3)3", "log10 of a ceiling on the calculated channels' forward rate per second at 200, 300 and 400 °C": {"ωB97M-V": [2.3, 4.2, 5.3], "PBE0-D3(BJ)": [2.3, 4.2, 5.3], "r²SCAN-D4": [2.0, 4.1, 5.2], "ωB97M(2)": [2.2, 4.2, 5.3], "CCSD(T)": [2.1, 4.1, 5.3]}}}}, "simulated_growth": {"about": "Simulated every 25 °C. Growth is the metal's atoms a nm² in the last cycle, and counts from 0.15. It's unlimited, as in chemical vapour deposition, if it's over 30 or if a dose of the precursor by itself still deposits over a quarter as much after 200 to 1,900 s of it, on the shared steps, which lack any traps or routes that this cycle's add. That deposit may then still be changing, by tenfold or more. What one reactant deposits otherwise is named at about that share, and etching is a net loss of the metal. Such rates assume an endless supply of gas. Self-limited growth needn't be saturated, since the cycle may clear the residues that stop a reactant by itself. A window is where growth is self-limited, the metal's share of the deposit is within 9 at.% of the film's, the precursor doesn't go on depositing with its residues, and no foreign solid is named. One is named only if it's favoured at the end of every dose (in unlimited growth, of the precursor's), among the elements and the incomplete set of compounds, nearly all binary, that were calculated. The face also has to hold over one atom a nm² of each of its foreign elements, even if only in whole ligands, so a solid may be favoured within a window too. Of several, the one that gains most for each of its atoms is named, though another may be more stable. Where the cycles swing, and no solid passes that test in all of them, one that passes it in over half of them is named. All four functionals put every checked deposition from a halide, a carbonyl or RuO4 too far uphill, by about half of its enthalpy's mean size, so a lack of growth, or etching, may be false even where they agree.", "doubt": "Any metal from the precursor by itself grows at this compound face's rates, though it would soon cover the face, so such growth may be false. The precursor's carbon has no sink in the model's main runs, so any that stays shuts the face, and limits the growth by assumption. A lack of deposition by the precursor alone, or a window's upper end, is therefore no sign that it's stable. In the other limit, if its carbon can also become graphite with no barrier, which may be too easy, the precursor alone first goes on depositing at 250 °C in rev-vdW-DF2. Only bare C atoms and chains become graphite, so any other fragments can jam the face, and delay that by over 100 K. AlCl3 or RhCl3 (which is assumed to be as volatile as RhI3) leaves as fast as its vapour pressure in the model allows at 475 to 575 °C in rev-vdW-DF2; 550 to 650 °C in r²SCAN+rVV10; 50 and 525 to 600 °C in optB88-vdW. That rate is an upper bound, and the pressure can be several powers of ten off, so any etching, onset or end of growth there is unsure. At 50 °C in rev-vdW-DF2; 100 to 175 °C in r²SCAN+rVV10; 75 to 100 °C in optB88-vdW the cycles don't settle, but swing, and their mean is given. Such swings need the model's uniform layer, and may not be real. In rev-vdW-DF2 at 150 to 400 °C a dose converts or removes nearly all of the main solid in the one layer within reach, so with a deeper reach it might go on.", "rev-vdW-DF2": {"outcomes": {"50 °C": "growth, with solid AlCl3 favoured; the co-reactant by itself, from the clean face, goes on depositing its own metal", "75 °C": "growth; the co-reactant by itself, from the clean face, goes on depositing its own metal", "100 °C": "growth, off the film's composition, with solid C favoured; the co-reactant by itself, from the clean face, goes on depositing its own metal", "125 °C": "the cycles deposit an excess of the co-reactant's metal, off the film's composition, with solid C favoured; the co-reactant by itself, from the clean face, goes on depositing its own metal", "150 °C": "the cycles deposit an excess of the co-reactant's metal, off the film's composition, with solid C favoured; a dose converts or removes nearly all of the main solid within reach, so the amounts may depend on that assumed depth; the co-reactant by itself, from the clean face, goes on depositing its own metal", "175 to 400 °C": "unlimited growth, off the film's composition, with solid C favoured; a dose converts or removes nearly all of the main solid within reach, so the amounts may depend on that assumed depth; the co-reactant by itself, from the clean face, goes on depositing its own metal", "425 to 650 °C": "unlimited growth, off the film's composition, with solid C favoured; the co-reactant by itself, from the clean face, goes on depositing its own metal"}, "°C": [100, 150, 200, 250, 300, 350, 400], "Rh in a cycle": [0.82, 17, 38, 39, 46, 100, 180], "Al in a cycle": [14, 950, 18000, 190000, 1400000, 7000000, 11000000], "Rh from the precursor alone, with no sink for its carbon": [0, 0, 0.0068, 0.15, 1.6, 18, 150], "Rh from the precursor alone, if its residues can form solids, and its carbon graphite, with no barrier": [0, 0, 0.0068, 0.15, 1.6, 18, 150], "atoms from AlH3(N(CH3)3) alone, in one dose after a long exposure of the clean face": [24, 970, 18000, 190000, 1400000, 7000000, 11000000], "where_the_layer_swings_from_cycle_to_cycle_so_that_the_last_ones'_mean_is_given": "50 °C", "C left in broken ligands by its first dose": [0, 0, 0, 0, 0, 0, 0]}, "r²SCAN+rVV10": {"outcomes": {"50 °C": "no growth of RhAl, with solid AlCl3 favoured", "75 to 100 °C": "no growth of RhAl", "125 to 150 °C": "growth; the co-reactant by itself, from the clean face, goes on depositing its own metal", "175 °C": "growth, with solid C favoured; the co-reactant by itself, from the clean face, goes on depositing its own metal", "200 °C": "growth, off the film's composition, with solid C favoured; a dose converts or removes nearly all of the main solid within reach, so the amounts may depend on that assumed depth; the co-reactant by itself, from the clean face, goes on depositing its own metal", "225 to 450 °C": "unlimited growth, off the film's composition, with solid C favoured; a dose converts or removes nearly all of the main solid within reach, so the amounts may depend on that assumed depth; the co-reactant by itself, from the clean face, goes on depositing its own metal", "475 to 650 °C": "unlimited growth, off the film's composition, with solid C favoured; the co-reactant by itself, from the clean face, goes on depositing its own metal"}, "°C": [100, 150, 200, 250, 300, 350, 400], "Rh in a cycle": [0.023, 1.3, 22, 36, 36, 39, 69], "Al in a cycle": [0.03, 1.2, 46, 950, 11000, 82000, 470000], "Rh from the precursor alone, with no sink for its carbon": [0, 0.013, 0, 0.028, 0.18, 2.2, 21], "Rh from the precursor alone, if its residues can form solids, and its carbon graphite, with no barrier": [0, 0.013, 0, 0.028, 0.18, 2.2, 21], "atoms from AlH3(N(CH3)3) alone, in one dose after a long exposure of the clean face": [0, 1.8, 53, 970, 11000, 82000, 470000], "where_the_layer_swings_from_cycle_to_cycle_so_that_the_last_ones'_mean_is_given": "100 to 175 °C", "C left in broken ligands by its first dose": [0, 0, 0, 0, 0, 0, 0], "at_100_°C_where_the_cycles_give_no_growth": {"left_on_each_nm2": {"Al(N(CH3)3)*": 3.5, "Cl*": 2.5, "RhCl(CO)*": 2.4, "H*": 0.96}}}, "optB88-vdW": {"outcomes": {"50 °C": "growth, with solid AlCl3 favoured; the co-reactant by itself, from the clean face, goes on depositing its own metal", "75 °C": "growth, off the film's composition, with solid C favoured; a dose converts or removes nearly all of the main solid within reach, so the amounts may depend on that assumed depth; the co-reactant by itself, from the clean face, goes on depositing its own metal", "100 °C": "growth, off the film's composition, with solid C favoured; the co-reactant by itself, from the clean face, goes on depositing its own metal", "125 °C": "the cycles deposit an excess of the co-reactant's metal, off the film's composition, with solid C favoured; a dose converts or removes nearly all of the main solid within reach, so the amounts may depend on that assumed depth; the co-reactant by itself, from the clean face, goes on depositing its own metal", "150 to 425 °C": "unlimited growth, off the film's composition, with solid C favoured; a dose converts or removes nearly all of the main solid within reach, so the amounts may depend on that assumed depth; the co-reactant by itself, from the clean face, goes on depositing its own metal", "450 to 650 °C": "unlimited growth, off the film's composition, with solid C favoured; the co-reactant by itself, from the clean face, goes on depositing its own metal"}, "°C": [100, 150, 200, 250, 300, 350, 400], "Rh in a cycle": [3.5, 38, 39, 39, 54, 110, 150], "Al in a cycle": [28, 3900, 64000, 610000, 3900000, 11000000, 11000000], "Rh from the precursor alone, with no sink for its carbon": [0, 0, 0, 0.059, 0.81, 9.0, 70], "Rh from the precursor alone, if its residues can form solids, and its carbon graphite, with no barrier": [0, 0, 0, 0.059, 0.81, 9.0, 70], "atoms from AlH3(N(CH3)3) alone, in one dose after a long exposure of the clean face": [120, 4000, 65000, 610000, 3900000, 11000000, 11000000], "where_the_layer_swings_from_cycle_to_cycle_so_that_the_last_ones'_mean_is_given": "75 to 100 °C", "C left in broken ligands by its first dose": [0, 0, 0, 0, 0, 0, 0]}, "RPBE": {"outcomes": {"50 °C": "growth, with solid AlCl3 favoured; the co-reactant by itself, from the clean face, goes on depositing its own metal", "75 to 100 °C": "growth; the co-reactant by itself, from the clean face, goes on depositing its own metal", "125 °C": "unlimited growth, off the film's composition, with solid C favoured; a dose converts or removes nearly all of the main solid within reach, so the amounts may depend on that assumed depth; the co-reactant by itself, from the clean face, goes on depositing its own metal", "150 to 275 °C": "unlimited growth, off the film's composition; a dose converts or removes nearly all of the main solid within reach, so the amounts may depend on that assumed depth; the co-reactant by itself, from the clean face, goes on depositing its own metal", "300 to 400 °C": "unlimited growth, off the film's composition, with solid C favoured; a dose converts or removes nearly all of the main solid within reach, so the amounts may depend on that assumed depth; the co-reactant by itself, from the clean face, goes on depositing its own metal", "425 to 475 °C": "unlimited growth, off the film's composition, with solid C favoured; the co-reactant by itself, from the clean face, goes on depositing its own metal", "500 to 650 °C": "unlimited growth, off the film's composition; the co-reactant by itself, from the clean face, goes on depositing its own metal"}, "°C": [100, 150, 200, 250, 300, 350, 400], "Rh in a cycle": [21, 39, 40, 40, 39, 53, 120], "Al in a cycle": [21, 990, 19000, 200000, 1400000, 7100000, 11000000], "Rh from the precursor alone, with no sink for its carbon": [0.018, 0, 0.045, 0.58, 5.1, 29, 100], "Rh from the precursor alone, if its residues can form solids, and its carbon graphite, with no barrier": [0.018, 0, 0.045, 0.58, 5.1, 29, 100], "atoms from AlH3(N(CH3)3) alone, in one dose after a long exposure of the clean face": [26, 1000, 19000, 200000, 1400000, 7100000, 11000000], "C left in broken ligands by its first dose": [0, 0, 0, 0, 0, 0, 0]}, "rev-vdW-DF2, if every adsorbate crowds every other": {"50 to 150 °C": "the cycles deposit an excess of the co-reactant's metal; the co-reactant by itself, from the clean face, goes on depositing its own metal", "175 to 225 °C": "the cycles deposit an excess of the co-reactant's metal, off the film's composition; the co-reactant by itself, from the clean face, goes on depositing its own metal", "250 to 275 °C": "the cycles deposit an excess of the co-reactant's metal, off the film's composition; a dose converts or removes nearly all of the main solid within reach, so the amounts may depend on that assumed depth; the co-reactant by itself, from the clean face, goes on depositing its own metal", "300 to 400 °C": "unlimited growth, off the film's composition; a dose converts or removes nearly all of the main solid within reach, so the amounts may depend on that assumed depth; the co-reactant by itself, from the clean face, goes on depositing its own metal", "425 to 650 °C": "unlimited growth, off the film's composition; the co-reactant by itself, from the clean face, goes on depositing its own metal"}, "rev-vdW-DF2, if a metal atom can join or leave the film with one halogen, as at a kink": {"50 °C": "growth, with solid AlCl3 favoured; the co-reactant by itself, from the clean face, goes on depositing its own metal", "75 °C": "growth; the co-reactant by itself, from the clean face, goes on depositing its own metal", "100 °C": "growth, off the film's composition, with solid C favoured; the co-reactant by itself, from the clean face, goes on depositing its own metal", "125 °C": "the cycles deposit an excess of the co-reactant's metal, off the film's composition, with solid C favoured; the co-reactant by itself, from the clean face, goes on depositing its own metal", "150 °C": "the cycles deposit an excess of the co-reactant's metal, off the film's composition, with solid C favoured; a dose converts or removes nearly all of the main solid within reach, so the amounts may depend on that assumed depth; the co-reactant by itself, from the clean face, goes on depositing its own metal", "175 to 400 °C": "unlimited growth, off the film's composition, with solid C favoured; a dose converts or removes nearly all of the main solid within reach, so the amounts may depend on that assumed depth; the co-reactant by itself, from the clean face, goes on depositing its own metal", "425 to 650 °C": "unlimited growth, off the film's composition, with solid C favoured; the co-reactant by itself, from the clean face, goes on depositing its own metal"}}, "one_simulated_cycle": {"about": "The mean of the last 40 of the 100 cycles, which swing, of rev-vdW-DF2's simulation at 50 °C, on each nm². Only the largest amounts are given.", "doses": [{"dose": "[RhCl(CO)2]2", "gases_given_off_less_taken_up": {"CO(g)": 0.33, "[RhCl(CO)2]2(g)": -0.083, "H2(g)": 0.054}, "left_after_its_purge": {"Al(N(CH3)3)*": 3.4, "RhCl(CO)*": 3.3, "H*": 0.8, "Cl*": 0.48}, "change_in_solids": {}}, {"dose": "AlH3(N(CH3)3)", "gases_given_off_less_taken_up": {"H2(g)": 0.28, "AlH3(N(CH3)3)(g)": -0.22, "N(CH3)3(g)": 0.22, "AlCl3(g)": 0.052, "AlHCl2(g)": 0.0052}, "left_after_its_purge": {"Al(N(CH3)3)*": 3.4, "RhCl(CO)*": 3.0, "H*": 0.91, "Cl*": 0.65, "Rh(CO)2*": 0.17}, "change_in_solids": {"RhAl(s)": 0.16}}]}, "simulated_window_up_to_400_°C": {"rev-vdW-DF2": "none", "r²SCAN+rVV10": "none", "optB88-vdW": "none", "RPBE": "none", "agreement": "No functional has one.", "rev-vdW-DF2, if every adsorbate crowds every other": "none", "rev-vdW-DF2, if a metal atom can join or leave the film with one halogen, as at a kink": "none"}}